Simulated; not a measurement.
{"formula": "HgCd2S3", "space_group": "Cc", "property": "point defect", "of": {"defect": "La on Hg's site"}, "method": {"name": "r²SCAN+rVV10 supercell at one k-point, searched from several starting structures in PBEsol, corrected for its size, and set against HSE06's band edges", "program": "VASP 6.6.1, with our DFT code for the band edges and the permittivity, and pydefect 0.10.1 for the correction", "known_error": "Twenty donors' levels were 0.15 eV from measured ones on average, but the seven deeper than 0.1 eV were 0.4 off and the worst 1.4; formation energies were 0.5 eV off for Schottky and Frenkel pairs, nearly all in halides, and a like calculation of neutral oxygen vacancies was 0.8 eV off."}, "notes": ["Charges from +1 to −1 were calculated, in a supercell of 48 atoms whose images lie 11.0 Å apart. There, at one mean-value k-point, away from Γ, VASP relaxed seven defect structures with PBEsol, and then, with r²SCAN+rVV10, the best at each charge that the defect held. A relaxation stops, often at its first step in the second functional, once it is predicted to gain under 4 meV more in the first or 8 meV in the second, and that gain is counted. One that runs out of steps may have up to 50 meV left. The size correction (after Kumagai and Oba) uses a static permittivity of 11.8 to 12.6 by axis.", "Only the nearest neighbours are listed, so longer bonds may be left out.", "The remaining notes are on the crystal's structure and ground state.", "Without spin–orbit coupling, a narrow gap in r²SCAN+rVV10 of a compound of Sb, Te, Hg or Tl can be too wide as well as too narrow."], "caution": "Some of these results are doubtful; see the notes after them.", "values": {"host_band_gap_eV": 1.52, "stable_charges": [1, 0], "further_charges_may_be_stable": true, "transition_levels": [{"charges": "+1/0", "above_valence_band_eV": 1.51, "below_conduction_band_eV": 0.01, "kind": "shallow donor"}], "formation_energy_with_fermi_level_at_valence_band_top_eV": {"+1": 0.22, "0": 1.73}, "formation_energy_with_fermi_level_in_mid_gap_eV": 0.98, "growth_for_these_energies": {"favours_the_defect": "most", "chemical_potentials_from_elements_at_0_K_eV": {"La": -5.62, "Hg": 0.0}, "in_equilibrium_with": ["the phases into which the crystal would decompose, in its place", "elemental Hg", "solid CdS from the Materials Project", "solid La₂S₃ from the Materials Project"]}}, "structure": {"cell": {"a": 7.182, "b": 12.436, "c": 7.188, "beta": 109.53}, "sites": [["Hg", "4a", 0, 0.0841, 0], ["Cd", "4a", 0.0001, 0.25, 0.5002], ["Cd", "4a", 0.4985, 0.0829, 0.5002], ["S", "4a", 0.3729, 0.4159, 0.123], ["S", "4a", 0.3739, 0.2483, 0.6266], ["S", "4a", 0.3774, 0.0837, 0.1266]], "relaxed_in": "r²SCAN+rVV10", "starting_structure": "a calculated one from the Alexandria database"}, "ground_state": {"method": "r²SCAN+rVV10", "program": "our DFT code", "energy_above_hull_meV_per_atom": 18, "magnetic_order": "none"}, "notes_on_the_results": {"notes": ["Aligned by the mean electrostatic potential, HSE06's valence-band top lies 0.35 eV below r²SCAN+rVV10's, and its conduction-band bottom 0.28 eV above r²SCAN+rVV10's, whose gap is 0.89 eV with the supercell's settings. These values leave out spin–orbit coupling, which hardly changes the ground state's gap. Unless it is said below, a deep level stays put while those edges move, so its depth changes by that edge's shift.", "The level (+1/0) is shallow: no deeper state of its electron was found by a search that began in PBEsol, and a hydrogen-like model with a calculated band mass of 0.12 free-electron masses binds it by roughly 0.012 eV.", "At a charge of +1, it has 4 S at 2.75 Å, where Hg had 4 S at 2.56 Å.", "These energies put the crystal 18 meV per atom above its competing phases of other formulas, which is within the functional's error, so it is taken as level with them, which narrows the chemical potentials' range or fixes them.", "Where La has a partly filled d or f shell, its levels are less sure, since r²SCAN misplaces such a shell. At a charge of −1 the extra electrons spread widely from each of the search's usual starting structures that settled in PBEsol, whose conduction band lies too low. So three distorted starting structures were relaxed again at a k-point where that band lies 0.66 eV higher. None gave a settled structure with those electrons localised in the gap. A DX centre isn't ruled out."]}, "run_times": {"this_property": ["Our DFT code, r²SCAN single point, 2 runs (12 atoms): 10 s (32 k-points) and 32 s (135 k-points) on 4 vCPUs (AMD EPYC).", "Our DFT code, r²SCAN single point with band energies (12 atoms, 84 k-points, bands at 150 k-points): 22 s on 16 vCPUs (AMD EPYC).", "Our DFT code, r²SCAN single point with band energies, 2 runs (12 atoms): 18 s (4×4×4 k-mesh, bands at 4 k-points) and 33 s (84 k-points, bands at 5 k-points) on 4 vCPUs (AMD EPYC).", "Our DFT code, HSE06 single point (12 atoms, 63 k-points): 2.4 min on 16 vCPUs (AMD EPYC).", "Our DFT code, r²SCAN DFPT Γ-point phonons, permittivity and Born charges with their ground state (12 atoms, 84 k-points, 288-point k-mesh for the density and further k-points of its own for the field's response): 5.0 min on 16 vCPUs (AMD EPYC).", "pydefect, finite-size charge corrections, 6 runs: 2 to 3 s each on 4 vCPUs, summing to 13 s.", "Its runs, timed or not, include those on the perfect crystal, and any on an element, but not those behind its hull of competing phases."]}}